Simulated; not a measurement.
{"formula": "CoNi", "space_group": "Pnma", "property": "magnetic ground state among collinear orders", "method": {"name": "r²SCAN", "program": "dft", "known_error": "On metals of V to Ni other than oxides and halides in our tests, it told rightly whether a magnet has a net moment or is an antiferromagnet in 82 of 96, made strong magnets' net moments 14% too large on average, and gave moments to 13 of 22 that have no magnetic order. Its competing phases and elements may have used one too. Put on one zero, their energies agreed within 0.13 meV per atom in nine of ten, but about one magnetic run in fifty ended in another state."}, "notes": ["The moments are spins alone, and a site's is that within a sphere whose radius is about 0.4 of its atom's shortest bond.", "Moments that are too large can reverse the polarisation's sign, as they do in iron.", "r²SCAN puts the magnetic metals Cr, Fe and Co too low in energy beside many of their compounds, so one that has been made can seem unstable, most of all where that element is among its competing phases.", "In our tests r²SCAN made most magnetic metals' net moments too large, a few by over half. A weak moment can be several times too large, and even a large one may not be real."], "caution": "Some of these results are doubtful; see the notes after them.", "structure": {"cell": {"a": 4.211, "b": 4.005, "c": 5.031}, "sites": [["Co", "4c", 0.0719, 0.25, 0.1241], ["Ni", "4c", 0.0726, 0.25, 0.625]], "relaxed_in": "r²SCAN", "starting_structure": "a calculated one from the Alexandria database"}, "values": {"magnetic_order": "ferromagnetic", "kind_of_order_is_decided_in_this_method": true, "net_moment_μB_per_formula_unit": 2.6, "magnetisation_T": 1.43, "site_moments_μB": {"Co": 2.01, "Ni": 0.79}, "spin_polarisation_at_fermi_level_percent": -60, "list_of_orders": [{"order": "parallel spins", "energy_meV_per_magnetic_atom": 0}, {"order": "spins opposed in half of the Co–Co pairs at 2.44 Å, 1/4 of the Ni–Ni pairs at 2.45 Å and none of the Co–Co pairs at 2.46 Å (0.6 μB on Ni)", "energy_meV_per_magnetic_atom": 148}, {"order": "spins opposed in half of the Co–Co pairs at 2.44 Å, 3/4 of the Ni–Ni pairs at 2.45 Å and none of the Co–Co pairs at 2.46 Å (0.2 μB on Ni)", "energy_meV_per_magnetic_atom": 175}, {"order": "spins opposed in all of the Co–Co pairs at 2.44 Å and none at 2.46 Å (0.1 μB on Ni)", "energy_meV_per_magnetic_atom": 223}]}, "measured": ["Measured on NiCo (Fm-3m): ordered moment 1.8 μB (for Co, neutron diffraction).", "Measured on NiCo (Fm-3m): ordered moment 0.6 μB (for Ni, neutron diffraction).", "Measured on CoNi (alloy, Fm-3m): ordered moment 1.8 μB (for Co, neutron diffuse scattering).", "Measured on Co0.5Ni0.5 (alloy, fcc, Fm-3m): saturation moment per atom 1.173 μB (298 K).", "Measured on Co0.5Ni0.5 (alloy, Fm-3m): saturation moment per atom 1.14 μB.", "Measured on CoNi (alloy, Fm-3m): saturation moment per atom 1.235 μB (magnetic induction)."], "ground_state": {"method": "r²SCAN", "program": "dft", "energy_above_hull_meV_per_atom": 7}, "notes_on_the_results": {"notes": ["By their coarse meshes of k-points, the list's energies can be several meV off.", "The polarisation is averaged over about 0.1 eV, and is negative since it favours the minority spin.", "The crystal lies 7 meV per atom above another structure of this formula, one from our own calculations in space group Pmma.", "This is the lowest state found from 18 collinear starts. The list's distances and energies, per Co or Ni atom, are from rougher runs with fewer k-points, on the structure relaxed from parallel spins. With the two compared states relaxed and with the full k-points, the best other state lies 132 meV per Co or Ni atom higher. The list leaves out further states, from +202 up."]}}